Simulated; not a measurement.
{"formula": "CsCoCl3·2H2O", "space_group": "Pcca", "property": "Bader charges", "method": {"name": "r²SCAN+U (U = 2.3 eV on Co), with Bader's analysis of the density", "program": "our DFT code", "known_error": "In our tests on over 100 crystals, our DFT code's and VASP's mean charges of an element differed by 0.01 e in the median, and by about 0.3 e at most, in perchlorates, where our DFT code's match a calculation with all the electrons."}, "notes": ["A Bader charge is not an oxidation state: in a salt it's usually smaller, and in an alloy it also counts how the atoms share the space.", "Our own script averages the atoms' charges, and gives any maximum of the density on a bond between two like atoms of a non-metal or metalloid to those atoms.", "The remaining notes are on the crystal's structure and ground state.", "In our tests on five chlorides and bromides, the gap in r²SCAN with a U was up to 1.5 eV too narrow.", "r²SCAN+U can choose the wrong magnetic order, or give one to a crystal that really has none."], "structure": {"cell": {"a": 8.841, "b": 7.208, "c": 11.461}, "sites": [["Cs", "4d", 0.25, 0, 0.1476], ["Co", "4c", 0, 0.4779, 0.25], ["O", "8f", 0.0653, 0.3097, 0.8652], ["H", "8f", 0.0201, 0.3162, 0.9429], ["H", "8f", 0.1748, 0.3025, 0.8777], ["Cl", "4e", 0.25, 0.5, 0.1521], ["Cl", "8f", 0.0868, 0.241, 0.389]], "relaxed_in": "r²SCAN+U (U = 2.3 eV on Co)", "starting_structure": "a calculated one from the Materials Cloud three-dimensional crystals database, as copied in the data set Massive Atomic Diversity"}, "values": {"mean_charges_e": {"Cs": 0.89, "Co": 1.35, "O": -1.24, "H": 0.61, "Cl": -0.74}, "mean_basin_volumes_Å3": {"Cs": 37.3, "Co": 10.3, "O": 17.6, "H": 2.1, "Cl": 30.5}}, "ground_state": {"method": "r²SCAN+U", "program": "our DFT code", "energy_above_hull_meV_per_atom": 0, "magnetic_order": "antiferromagnetic"}, "run_times": {"this_property": ["Our DFT code, r²SCAN+U single point with Bader charges (44 atoms, 72 k-points, spin-polarised): 3.3 min on 16 vCPUs (AMD EPYC)."]}}